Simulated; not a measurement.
{"formula": "BaRh2As2", "space_group": "I4/mmm", "property": "thermal expansion", "method": {"name": "the quasi-harmonic approximation to first order (Grüneisen's relation), by finite displacements in r²SCAN", "program": "The DFT code for the forces and stresses, with our own scripts for the phonons and their sums", "known_error": "In our test of r²SCAN on 24 metals, mostly elements, the mean coefficient near 300 K was typically 10% from the measured one, and nine in ten were within 27%, while along an axis r²SCAN and PBEsol differed by up to 7 × 10⁻⁶/K in seven metals, and by 17 in a layered one. Our tests gave crystals with little or no gap a smearing of 0.25 eV, which is wider than this record's, and coarser k-meshes."}, "notes": ["The phonons are frozen waves at 3 special wavevectors, in supercells of up to 20 atoms, with the crystal pulled and pushed by up to 0.8%.", "The modes and the stiffness are kept as at 0 K, so above 300 K a real crystal's coefficient usually rises further than these do.", "The full quasi-harmonic approximation, which lets the crystal soften as it swells, is no surer than the first order. Here the full approximation takes each frequency as a straight line in the strain. In our test on seven cubic crystals, a fifth to a third of its rise over the first-order value came from that simplification.", "In our test, a finer set of wavevectors typically moved the Grüneisen parameter of a group of modes by under 0.1, but by up to 0.4, and its mean frequency by up to 6%.", "The listed modes are at the volume of 0 K, and their Grüneisen parameters are for pressure from all sides. A single mode's is less sure than a group's, above all at a low frequency.", "In a metal the axes are much less sure than their mean.", "Left out are defects, melting and other changes of phase, and any anharmonicity beyond the modes' shift with strain.", "A mean coefficient is over the directions, and at one temperature unless a range is named. The bulk moduli are Reuss's bound. Those at 0 and 300 K are the static lattice's at those temperatures' volumes, so they have only the softening that comes from swelling. The modes are grouped by frequency, and their Grüneisen parameters are weighted by heat capacity. Those, the thermal pressures and any compliances are at the volume of 0 K with zero-point motion, and the mean coefficient is the thermal pressure over three times the modulus there.", "Wavevectors q are in the reciprocal axes of the conventional cell."], "caution": "Some of these results are doubtful; see the notes after them.", "structure": {"cell": {"a": 4.052, "c": 13.034}, "sites": [["Ba", "2a", 0, 0, 0], ["Rh", "4d", 0, 0.5, 0.25], ["As", "4e", 0, 0, 0.355]], "relaxed_in": "r²SCAN", "starting_structure": "a calculated one from the Materials Project"}, "values": {"mean_linear_expansion_at_300_K_1e-6_per_K": 13.2, "expansion_by_axis_at_300_K_1e-6_per_K": {"a": 19.9, "b": 19.9, "c": -0.1}, "thermal_pressure_by_axis_at_300_K_MPa_per_K": {"a": 4.0, "b": 4.0, "c": 2.2}, "compliances_at_0_K_per_TPa": {"S11 + S12": 7.17, "S13": -4.0, "S33": 14.2}, "mean_linear_expansion_by_temperature_1e-6_per_K": {"100 K": 10.0, "200 K": 12.5, "300 K": 13.2, "400 K": 13.6, "500 K": 13.8, "700 K": 14.2, "1000 K": null, "1300 K": null}, "mean_linear_expansion_from_300_to_1000_K_1e-6_per_K": null, "fully_quasi_harmonic_expansion_at_300_K_1e-6_per_K": 14.4, "electrons_part_of_expansion_1e-6_per_K": 0.5, "mean_gruneisen_parameter_at_300_K": 1.68, "mean_frequency_by_third_of_the_modes_cm-1": {"lowest": 71, "middle": 143, "highest": 225}, "gruneisen_parameter_by_third_of_the_modes": {"lowest": 2.2, "middle": 1.4, "highest": 1.3}, "part_of_mean_expansion_by_third_of_the_modes_1e-6_per_K": {"lowest": 5.9, "middle": 3.7, "highest": 3.1}, "thermal_pressure_at_300_K_MPa_per_K": 3.1, "zero_point_swelling_percent_of_volume": 0.37, "volume_at_300_K_Å3_per_atom": 21.68, "density_at_300_K_g_per_cm3": 7.55, "static_bulk_modulus_GPa": 81, "bulk_modulus_at_0_K_GPa": 80, "bulk_modulus_at_300_K_GPa": 76, "heat_capacity_at_constant_pressure_at_300_K_J_per_K_mol_atoms": 24.7, "specific_heat_at_300_K_J_per_g_K": 0.25, "electrons_part_of_heat_capacity_J_per_K_mol_atoms": 0.4, "calculated_wavevectors": [{"at": "q = (1/4, 0, 1/4)", "percent_of_zone": 25.0, "modes_as_cm-1_and_gruneisen_parameter": [[42, 2.0], [51, 2.8], [78, 3.0], [80, 2.0], [81, 2.9], [89, 2.8], [121, 1.4], [137, 1.2], [143, 1.4], [206, 1.21], [215, 1.15], [218, 1.1], [220, 1.19], [236, 1.41], [240, 1.42]]}, {"at": "q = (1/4, 0, 3/4)", "percent_of_zone": 25.0, "modes_as_cm-1_and_gruneisen_parameter": [[49, 0.7], [59, 3.2], [63, 2.1], [74, 2.5], [87, 2.8], [93, 2.8], [126, 1.3], [142, 1.4], [145, 1.1], [209, 1.15], [212, 1.19], [219, 1.08], [220, 1.15], [236, 1.39], [242, 1.39]]}, {"at": "q = (1/2, 1/4, 1/4)", "percent_of_zone": 50.0, "modes_as_cm-1_and_gruneisen_parameter": [[68, 2.6], [71, 2.0], [72, 1.9], [79, 2.0], [89, 1.0], [116, 1.4], [126, 1.9], [143, 1.7], [144, 1.7], [203, 0.92], [205, 0.93], [209, 1.29], [210, 1.3], [245, 1.34], [248, 1.34]]}]}, "measured": ["Measured: heat capacity 120 J/(mol K) (tetragonal ThCr2Si2 type, 300 K, heat capacity).", "Measured: heat capacity 120 J/(mol K), or 24 J/(K·mol of atoms) (tetragonal ThCr2Si2 type, 300 K, heat capacity)."], "ground_state": {"method": "r²SCAN", "program": "dft", "energy_above_hull_meV_per_atom": 0, "magnetic_order": "none"}, "notes_on_the_results": {"notes": ["The wavevectors were chosen by the learned potentials PET-OMAD and PET-MAD, which give −1.4 and 13.0 × 10⁻⁶/K for the mean coefficient at 300 K, on structures that the potentials relaxed and DFT didn't. To judge by them, this set may miss the mean coefficient by 0.2 × 10⁻⁶/K, and an axis by 0.7.", "By 1000 K its length along an axis has changed by over 1.7%, beyond which this first-order theory isn't trusted. At face value, and if the crystal stays solid, its mean coefficients in 10⁻⁶/K are 14.7 at 1000 K, 15.2 at 1300 K and an average of 14.1 from 300 to 1000 K, none of which is counted as a result.", "No mode at these wavevectors has a negative Grüneisen parameter.", "In DFT the crystal has no imaginary mode at the wavevectors that were calculated for these numbers, near the volume that zero-point motion gives it. The electrons are smeared by 0.1 eV, which can hide an instability that comes from states near the Fermi level. The crystal is stable throughout the zone in the learned potentials PET-OMAD, PET-MAD and PET-OMat, on structures that the potentials relaxed and DFT didn't.", "A separate calculation of its harmonic spectrum, by frozen waves, found no imaginary mode at its own wavevectors."]}, "run_times": {"this_property": ["The learned potential PET-OMAD, relaxation, and quasi-harmonic phonons in supercells (5-atom unit cell): 53 s on 4 vCPUs (AMD EPYC).", "The learned potential PET-MAD, relaxation, and quasi-harmonic phonons in supercells (5-atom unit cell): 67 s on 4 vCPUs (AMD EPYC).", "The learned potential PET-OMat, relaxation, and quasi-harmonic phonons in supercells (5-atom unit cell): 51 s on 4 vCPUs (AMD EPYC).", "r²SCAN single point, 84 runs: from 23 s (5 atoms, 2,304 k-points) to 18 min (20 atoms, 180 k-points) on 4 vCPUs (Intel Xeon), summing to 9.3 h.", "Together these used 37 vCPU-hours."]}}